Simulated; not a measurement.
{"formula": "SiC", "space_group": "P3m1", "property": "point defect", "of": {"defect": "B on Si's site", "site": ["Si", "1b", "1/3", "2/3", 0.2001]}, "method": {"name": "HSE06 supercell at one k-point, with the atoms held where r²SCAN left them after a search in PBEsol, and corrected for its size", "program": "VASP 6.6.1, with our DFT code for the band gap and the permittivities, and pydefect 0.10.1 for the correction", "known_error": "Only two deep acceptors' levels were checked, which were 0.06 and 0.13 eV deeper than measured; it binds localised holes less deeply than our study in r²SCAN, by up to 2 eV in the widest gaps."}, "notes": ["Charges from +1 to −1 were calculated, in a supercell of 120 atoms whose images lie 10.7 Å apart. There, at one mean-value k-point, away from Γ, VASP relaxed ten defect structures with PBEsol, and then, with r²SCAN, the best at each charge that the defect held. A relaxation stops, often at its first step in the second functional, once it is predicted to gain under 4 meV more in the first or 8 meV in the second, and that gain is counted. One that runs out of steps may have up to 50 meV left. The size correction (after Kumagai and Oba) uses a static permittivity of 9.8 to 10.2 by axis. Of three sites it is on the one that is lowest at a charge of −1, by 0.03 and 0.11 eV in PBEsol. Its other charges were started only there, and on another site its levels may differ. Of the five sites that Si has, only three were calculated.", "Only the nearest neighbours are listed, so longer bonds may be left out.", "The remaining notes are on the crystal's structure and ground state.", "The gap in r²SCAN is typically 20 to 30% too narrow, by our tests."], "caution": "Some of these results are doubtful; see the notes after them.", "structure": {"cell": {"a": 3.078, "c": 12.593}, "sites": [["Si", "1a", 0, 0, 0], ["Si", "1a", 0, 0, 0.4005], ["Si", "1b", "1/3", "2/3", 0.2001], ["Si", "1b", "1/3", "2/3", 0.6005], ["Si", "1c", "2/3", "1/3", 0.8003], ["C", "1a", 0, 0, 0.15], ["C", "1a", 0, 0, 0.5509], ["C", "1b", "1/3", "2/3", 0.3505], ["C", "1b", "1/3", "2/3", 0.7505], ["C", "1c", "2/3", "1/3", 0.9503]], "relaxed_in": "r²SCAN", "starting_structure": "a calculated one from the Materials Project"}, "values": {"host_band_gap_eV": 2.63, "stable_charges": [0, -1], "further_charges_may_be_stable": true, "transition_levels": [{"charges": "0/-1", "above_valence_band_eV": null, "below_conduction_band_eV": null}]}, "ground_state": {"method": "r²SCAN", "program": "our DFT code", "energy_above_hull_meV_per_atom": 0, "magnetic_order": "none"}, "notes_on_the_results": {"notes": ["VASP then ran HSE06 on three of the defect's structures and on the perfect cell, with the atoms held. Those are the states that were stable in r²SCAN or might become so, and the hybrid hasn't tested any other charge. The valence-band top is the perfect cell's highest level, moved by r²SCAN's step from its k-point to the true top, and the gap of 2.6 eV is HSE06's by our DFT code.", "As the Fermi level rises through the gap, the defect's charge goes from 0 to −1. (0/−1) isn't settled: at a charge of 0, the study in r²SCAN, with self-interaction taken out, traps its hole, and the hybrid binds it less than that study does, and by under 0.6 eV if at all, on a structure from that study. It isn't known whether the defect can turn positive.", "Counting from the valence-band top, the study from r²SCAN's energies, in the same gap, has (0/−1) at 0.41 eV. That study's energy at a charge of 0 isn't plain r²SCAN's, whose self-interaction tends to spread a carrier. The trapped hole's energy is taken from its orbital, as calculated in the same structure without that carrier.", "At a charge of −1, it has 4 C at 1.76 Å, where Si had 4 C at 1.89 Å.", "With self-interaction taken out, the study in r²SCAN traps a hole 0.41 eV from the valence-band top, at a charge of 0. Methods can differ by half an eV or more on such a carrier, even on one structure.", "These further numbers aren't settled. A state at a charge of 0 isn't counted, since a carrier is bound less than in r²SCAN with its self-interaction taken out. If it is counted, then by HSE06's own states, at 0 and −1, (0/−1) lies 0.29 eV above the valence-band top. The energy of so spread a hole depends on the cell. At its one k-point, the perfect crystal's highest filled level lies 0.19 eV below the valence-band top, and the hole gains up to 0.11 eV by exchange with itself.", "No starting structure put a second hole into the first one's distortion, so a state with two may lie lower than any here, which would deepen its level or add one.", "HSE06 often makes so wide a gap too narrow, by a few tenths of an eV or, in the widest, by over 2 eV, so levels may lie further from one edge or both than is given, and one just inside the true gap may be missed.", "Another form of this crystal is 1 meV per atom lower, so this one may be unstable to a distortion that this supercell can't hold.", "The remaining notes are on the crystal's structure and ground state.", "Another structure of this formula is level with the crystal within the error of its estimate. The estimate rests on a stored DFT result in VASP's r²SCAN, shifted by a fit to the scale of our DFT code's r²SCAN. Only the shift depends on a structure that a learned potential relaxed."]}, "run_times": {"this_property": ["Our DFT code, r²SCAN single point (10 atoms, 144 k-points): 7 s on 4 vCPUs (AMD EPYC).", "Our DFT code, HSE06 single point with band energies (10 atoms, 144 k-points, bands at 1 k-point): 27 s on 16 vCPUs (AMD EPYC).", "Our DFT code, r²SCAN single point with band energies (10 atoms, 225 k-points, bands at 4 k-points): 5 s on 4 vCPUs (AMD EPYC).", "Our DFT code, r²SCAN DFPT Γ-point phonons, permittivity and Born charges with their ground state (10 atoms, 144 k-points, further k-points of its own for the field's response): 15 s on 16 vCPUs (AMD EPYC).", "pydefect, finite-size charge corrections, 14 runs: 2 to 5 s each on 4 vCPUs (AMD EPYC), summing to 40 s.", "Its runs, timed or not, include those on the perfect crystal, and the semilocal search for the defect's structures."]}}